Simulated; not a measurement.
{"formula": "VO2F", "space_group": "P1", "property": "spin–orbit splittings at the band edges", "method": {"name": "r²SCAN with spin–orbit coupling", "program": "dft", "known_error": "In our tests on 11 semiconductors with no atom heavier than tellurium, r²SCAN's split-off energies were typically 5% under the measured ones (in Carrier and Wei, arXiv:cond-mat/0403409), while its gaps are usually too narrow, and its spin splittings have had only one test against measurement (Sakano et al., arXiv:1205.3005)."}, "notes": ["The bands, and so the gap, were made self-consistent with spin–orbit coupling, with no atom moved.", "Coordinates of k are in the reciprocal axes of the conventional cell.", "The remaining notes are on the crystal's structure and ground state.", "In our tests on thirteen oxides of pentavalent V, the gap in r²SCAN was from 13% narrower than the measured one to 30% wider, and more often wider."], "values": {"r²SCAN_gap_without_the_coupling_eV": 2.04, "r²SCAN_gap_with_the_coupling_eV": 2.04, "valence_top_at": "zone-boundary point k = (0, 0, 0.5)", "conduction_bottom_at": "near k = (0.46, 0.46, 0.08)", "valence_spin_splitting_meV": 0, "valence_spin_splitting_coefficient_α_eV_Å": "under 0.05", "conduction_spin_splitting_meV": 1, "conduction_spin_splitting_coefficient_α_eV_Å": "under 0.05"}, "structure": {"cell": {"a": 5.137, "b": 5.143, "c": 12.769, "alpha": 88.76, "beta": 89.17, "gamma": 60.6}, "sites": [["V", "1a", 0, 0, 0], ["V", "1a", 0.0314, 0.0326, 0.5037], ["V", "1a", 0.3372, 0.3879, 0.3372], ["V", "1a", 0.4134, 0.2498, 0.8334], ["V", "1a", 0.6733, 0.647, 0.1718], ["V", "1a", 0.7778, 0.6146, 0.6718], ["O", "1a", 0.0635, 0.5544, 0.2547], ["O", "1a", 0.0453, 0.4153, 0.7578], ["O", "1a", 0.1458, 0.2092, 0.4223], ["O", "1a", 0.2818, 0.6434, 0.4219], ["O", "1a", 0.303, 0.0918, 0.9234], ["O", "1a", 0.3949, 0.7494, 0.0933], ["O", "1a", 0.6096, 0.9781, 0.7515], ["O", "1a", 0.6373, 0.412, 0.2567], ["O", "1a", 0.7378, 0.2211, 0.9146], ["O", "1a", 0.8139, 0.2956, 0.5894], ["O", "1a", 0.8222, 0.8987, 0.0833], ["O", "1a", 0.9417, 0.7318, 0.5882], ["F", "1a", 0.1602, 0.6632, 0.9224], ["F", "1a", 0.3691, 0.8743, 0.5872], ["F", "1a", 0.4701, 0.5533, 0.7527], ["F", "1a", 0.4961, 0.9762, 0.2552], ["F", "1a", 0.72, 0.0645, 0.4226], ["F", "1a", 0.9637, 0.3276, 0.0855]], "relaxed_in": "r²SCAN", "starting_structure": "a calculated one from the Materials Project"}, "ground_state": {"method": "r²SCAN", "program": "dft", "energy_above_hull_meV_per_atom": 23, "magnetic_order": "none"}, "notes_on_the_results": {"notes": ["Without the coupling, neither edge is a threefold level that lies clear of the other bands, so no split-off energy is given.", "Spins at the valence edge: the band's two branches lie within 1 meV of each other. Near the zone-boundary point k = (0, 0, 0.5) they have no splitting that is linear in k, or one with a coefficient under 0.05 eV Å. The fit gives about 0.016, which is too small to be resolved here.", "Spins at the conduction edge: the band's two branches lie within 1 meV of each other. Near the zone-boundary point k = (0.5, 0.5, 0) they have no splitting that is linear in k, or one with a coefficient under 0.05 eV Å. The fit gives about 0.010, which is too small to be resolved here.", "The remaining notes are on the crystal's structure and ground state.", "Another structure of this formula, one from the Materials Project in space group Cc, lies 19 meV per atom below the crystal."]}, "run_times": {"this_property": ["r²SCAN+SOC single point with band energies (24 atoms, 40 k-points, with a search for the band edges over many further k-points): 1.9 min on 16 vCPUs (AMD EPYC)."]}}